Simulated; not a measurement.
{"formula": "Ca2SiB2O7", "space_group": "P-42_1m", "property": "point defect", "of": {"defect": "Li on Ca's site"}, "method": {"name": "r²SCAN supercell at one k-point, searched from several starting structures in PBEsol, corrected for its size, and set against HSE06's band edges", "program": "VASP 6.6.1, with our DFT code for the band edges and the permittivity, and pydefect 0.10.1 for the correction", "known_error": "Twenty-four acceptors' levels were 0.26 eV from measured ones on average, and mostly too deep, and localised holes were up to 0.8 eV too deep; formation energies were 0.5 eV off for Schottky and Frenkel pairs, nearly all in halides, and a like calculation of neutral oxygen vacancies was 0.8 eV off."}, "notes": ["Charges from +3 to −1 were calculated, in a supercell of 96 atoms whose images lie 10.0 Å apart. There, at one mean-value k-point, away from Γ, VASP relaxed 15 defect structures with PBEsol, and then, with r²SCAN, the best at each charge that the defect held. A relaxation stops, often at its first step in the second functional, once it is predicted to gain under 4 meV more in the first or 8 meV in the second, and that gain is counted. One that runs out of steps may have up to 50 meV left. The size correction (after Kumagai and Oba) uses a static permittivity of 7.6 to 9.4 by axis.", "The remaining notes are on the crystal's structure and ground state.", "The gap in r²SCAN is typically 20 to 30% too narrow, by our tests."], "caution": "Some of these results are doubtful; see the notes after them.", "structure": {"cell": {"a": 7.103, "c": 4.806}, "sites": [["Ca", "4e", 0.1604, 0.6604, 0.4895], ["Si", "2a", 0, 0, 0], ["B", "4e", 0.3671, 0.8671, 0.0381], ["O", "2c", 0, 0.5, 0.8413], ["O", "4e", 0.3559, 0.8559, 0.7513], ["O", "8f", 0.0788, 0.1763, 0.813]], "relaxed_in": "r²SCAN", "starting_structure": "a measured one from the Crystallography Open Database"}, "values": {"host_band_gap_eV": 7.72, "stable_charges": [0, -1], "further_charges_may_be_stable": true, "transition_levels": [{"charges": "0/-1", "above_valence_band_eV": 2.01, "below_conduction_band_eV": 5.71, "kind": "hole localised at the defect"}], "formation_energy_with_fermi_level_at_valence_band_top_eV": {"+1": 2.21, "0": 1.57, "-1": 3.58}, "formation_energy_with_fermi_level_in_mid_gap_eV": -0.28, "growth_for_these_energies": {"favours_the_defect": "most", "chemical_potentials_from_elements_at_0_K_eV": {"Li": -3.08, "Ca": -6.15}, "in_equilibrium_with": ["O₂ gas at 1000 K and 1 bar", "solid CaB₂O₄ from the Materials Project", "solid Li₂SiO₃ from the Materials Project", "solid CaSi₂B₂O₈ from the Materials Project"]}, "unpaired_electrons": {"0": 1, "-1": 0}, "capture_of_a_carrier": {"charge_before": 0, "captures": "electron", "zero_phonon_line_eV": 5.71, "relaxation_energy_eV": 1.35, "mean_phonon_energy_meV": 96, "huang_rhys_factor": 14.0, "classical_barrier_to_nonradiative_capture_eV": 3.52, "emission_peak_if_radiative_eV": 4.36, "emission_width_at_300_K_eV": 0.87}}, "ground_state": {"method": "r²SCAN", "program": "our DFT code", "energy_above_hull_meV_per_atom": 0, "magnetic_order": "none"}, "notes_on_the_results": {"notes": ["Aligned by the mean electrostatic potential, HSE06's valence-band top lies 0.83 eV below r²SCAN's, and its conduction-band bottom 0.28 eV above r²SCAN's, whose gap is 6.62 eV with the supercell's settings. Unless it is said below, a deep level stays put while those edges move, so its depth changes by that edge's shift.", "At the level (0/−1) the hole is localised on a single O (one with 1 B and 2 Ca neighbours). Its energy is taken from the orbital that it empties, in the distorted cell with that orbital filled, since r²SCAN would spread it out, and moves with the valence-band top from r²SCAN to HSE06. It isn't known whether the defect can turn positive, since no starting structure put a second hole into the first one's distortion.", "At a charge of −1, it has 6 O at 2.00 to 2.62 Å, where Ca had 8 O at 2.33 to 2.58 Å (of which 2 O are now 2.85 Å away), and lies 0.3 Å off the site. At a charge of 0 the defect has the localised hole. 82% of its orbital is on one O, with 8% on another O nearby. The first O's bond to B, of 1.36 Å, lengthens by 0.08 Å, and its 2 bonds to Ca, of 2.28 to 2.36 Å, lengthen by 0.16 Å. Farther out, one Li at 2.85 Å moves most, by 0.28 Å outwards.", "At a charge of +1 it or the atoms near it can rearrange, but the best such structure that was found misses being stable by 0.64 eV where it comes nearest: it has 5 O at 1.97 to 2.52 Å, where Ca had 8 O at 2.33 to 2.58 Å (of which 3 O are now 2.81 to 2.90 Å away), and lies 0.5 Å off the site, and one O atom has moved 1.1 Å off its site, and two O have formed a bond of 1.49 Å.", "At a charge of 0 the defect can capture an electron from the conduction-band bottom, which frees 5.71 eV. The atoms then move, by 1.9 amu^½ Å in mass-weighted distance, and give 1.35 eV to phonons, so the emission peaks at 4.36 eV. Of that relaxation, 0.42 eV is the correction for the cell's size, mostly for the ions' polarisation beyond it. The motion and its forces are only those within the cell. By the forces that set off that motion, the phonons' mean energy is 96 meV, and so the Huang–Rhys factor is 14. That makes the band 0.85 eV wide at half its height in the cold, and 0.87 eV at 300 K. The two states' parabolas cross 3.5 eV up, which is the classical barrier to capture without light. Any error in HSE06's gap passes into these energies. Stiff modes rule the phonons' mean energy, so the Huang–Rhys factor is a lower bound. In our tests in GaN, this method's emission peaks were 0.15 to 0.9 eV too low.", "These further numbers aren't settled. A state at a charge of +2 isn't counted, since this method can't put a further, loosely held hole on the same footing as the trapped first one. If it is counted, then by r²SCAN's own states, at +2, +1, 0 and −1, without the trapped one, (+2/0) lies 0.32 eV above the valence-band top.", "By this method a hole also traps itself in the perfect crystal, by 1.10 eV, so no more than the rest of its depth binds it to the defect.", "O₂ is taken as no richer than at 1000 K and 1 bar, and all else is at 0 K. With the Fermi level less than 4.14 eV below the conduction-band bottom its energy is below zero, so it would form until it had pushed the Fermi level back.", "Only the nearest neighbours are listed, so longer bonds may be left out. HSE06 often makes so wide a gap too narrow, by a few tenths of an eV or, in the widest, by over 2 eV, so levels may lie further from one edge or both than is given, and one just inside the true gap may be missed. The edges' error also passes into the formation energies of charged states, and of those with a shallow or localised carrier."]}, "run_times": {"this_property": ["Our DFT code, r²SCAN single point (24 atoms, 48 k-points): 16 s on 4 vCPUs (Intel Xeon).", "Our DFT code, HSE06 single point with band energies (24 atoms, 36 k-points, bands at 1 k-point): 24 s on 16 vCPUs (AMD EPYC).", "Our DFT code, r²SCAN single point with band energies (24 atoms, 108 k-points, bands at 4 k-points): 21 s on 4 vCPUs (Intel Xeon).", "Our DFT code, r²SCAN DFPT Γ-point phonons, permittivity and Born charges with their ground state (24 atoms, 48 k-points, further k-points of its own for the field's response): 52 s on 16 vCPUs (AMD EPYC).", "pydefect, finite-size charge corrections, 22 runs: 1 to 4 s each on 4 vCPUs, summing to 41 s.", "Its runs, timed or not, include those on the perfect crystal, and any on an element, but not those behind its hull of competing phases."]}}